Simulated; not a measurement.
{"formula": "Cs3Sc2ZrTe6", "space_group": "C2/m", "property": "magnetic ground state among collinear orders", "method": {"name": "r²SCAN+rVV10", "program": "dft", "known_error": "On metals with no moment on V to Ni or in an f shell in our tests, it told rightly whether a magnet has a net moment or is an antiferromagnet in 4 of 7, gave moments to 7 of 18 that have no magnetic order, and made weak magnets' moments several times too large. Its competing phases and elements may have used any of our builds. Put on one zero, their energies agreed within 0.13 meV per atom in nine of ten, but about one magnetic run in fifty ended in another state."}, "notes": ["The moments are spins alone, and a site's is that within a sphere whose radius is about 0.4 of its atom's shortest bond.", "The values with spin–orbit coupling rest on a further run, with no atom moved and the spins started along c. All the others leave it out.", "The polarisation is averaged over about 0.1 eV."], "caution": "Some of these results are doubtful; see the notes after them.", "structure": {"cell": {"a": 7.398, "b": 12.815, "c": 9.188, "beta": 105.57}, "sites": [["Cs", "2a", 0, 0, 0], ["Cs", "4g", 0, 0.3331, 0], ["Sc", "4h", 0, 0.1666, 0.5], ["Zr", "2d", 0, 0.5, 0.5], ["Te", "4i", 0.2291, 0, 0.6848], ["Te", "8j", 0.2278, 0.3337, 0.6846]], "relaxed_in": "r²SCAN+rVV10", "starting_structure": "a calculated one from the Alexandria database"}, "values": {"magnetic_order": "ferromagnetic", "kind_of_order_is_decided_in_this_method": false, "net_moment_μB_per_formula_unit": 0.38, "magnetisation_T": 0.011, "site_moments_μB": {"Sc": 0.04, "Zr": 0.17}, "spin_polarisation_at_fermi_level_percent": 19, "with_spin_orbit": {"sizes_of_spin_moments_μB": {"Zr": 0.33}, "net_spin_moment_μB_per_formula_unit": 0.84}, "without_it_on_the_same_k_points": {"sizes_of_spin_moments_μB": {"Zr": 0.33}, "net_spin_moment_μB_per_formula_unit": 0.85}, "list_of_orders": [{"order": "parallel spins", "energy_meV_per_magnetic_atom": 0}, {"order": "no moments", "energy_meV_per_magnetic_atom": 1.2}]}, "ground_state": {"method": "r²SCAN+rVV10", "program": "dft", "energy_above_hull_meV_per_atom": 30}, "notes_on_the_results": {"notes": ["By their coarse meshes of k-points, the list's energies can be several meV off.", "The magnetic order is undecided, since the lowest states are too close to rank with confidence. One of them has no moments, and the values are for another. DFT often gives a metal weak moments that the real one lacks, so this one's may not be real.", "This is the lowest state found from seven collinear starts. The list's distances and energies, per Zr, are from rougher runs with fewer k-points, on the structure relaxed from parallel spins. With the full k-points, and relaxed only where that promised a gain, the best other state lies 1.4 meV per Zr higher.", "The ground state's Fermi level lies about 0.4 eV above a gap of about 0.8 eV, with 1 electron between them for every 12 atoms. It isn't a half-metal: the minority spin has a gap of 0.92 eV, but the Fermi level lies 0.27 eV above it.", "Its states at the Fermi level have no value with spin–orbit coupling, since the ground state and the further runs with it and without it don't all have the same net moment, which may or may not be the coupling's doing."]}}